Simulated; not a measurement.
{"formula": "Cu7Se2S2", "space_group": "Cmmm", "property": "optical response and colour of a metal", "method": {"name": "r²SCAN", "program": "dft", "known_error": "In our tests on 21 metals, its reflectance near 633 nm missed the measured one by 4 percentage points in the median, but by 19 to 28 in copper, TiN and AuAl₂, and in an earlier test by 38 in VN."}, "notes": ["The spectrum is that of independent particles, without local fields or spin–orbit coupling. The free electrons' damping isn't calculated, but taken as 0.1 eV. The transitions between bands are smeared by 0.1 eV, and their lifetimes, which would smooth peaks and dips, are left out.", "A reflectance is a flat surface's at normal incidence, and the colour is that of its mirror reflection in daylight. They and ε are means over polarisations. The film is free-standing and has that mean ε, and the sunlight is AM1.5G. The sphere is far smaller than the wavelength, and a value for a range is a mean over photon energy.", "r²SCAN puts the filled d bands of Cu too high, so any transitions from them begin too low, in a true metal by some tenths of an eV.", "The lowest plasmon is taken as the first energy at which ε₁ rises through zero with an ε₂ under 2, or under 5 if that zero is sharp. The strongest peak of energy loss can lie far higher. Over 8 eV ε₁ often grazes zero, so the plasmon can be many eV wide, and another zero could have counted. Its energy hasn't been tested against measurement."], "structure": {"cell": {"a": 7.74, "b": 7.725, "c": 5.855}, "sites": [["Cu", "2a", 0, 0, 0], ["Cu", "4l", 0, 0.5, 0.2872], ["Cu", "8m", 0.25, 0.25, 0.229], ["Se", "4j", 0, 0.2261, 0.5], ["S", "4g", 0.2793, 0, 0]], "relaxed_in": "r²SCAN", "starting_structure": "a calculated one from the Alexandria database"}, "values": {"unscreened_plasma_energy_of_free_electrons_eV": 2.72, "least_unscreened_plasma_energy_over_polarisations_eV": 2.18, "polarisation_of_plasmon_and_onset": "along b", "lowest_plasmon_eV": 17.58, "interband_onset_eV": null, "reflectance_percent": {"450 nm": 30, "550 nm": 30, "633 nm": 27, "650 nm": 26}, "permittivity_at_633_nm": {"ε1": 9.6, "ε2": 2.9}, "interband_ε2": {"0.5 eV": 8.8, "0.75 eV": 4.2, "1 eV": 2.2, "1.25 eV": 1.7, "1.5 eV": 1.9, "2 eV": 3.1, "3 eV": 6.4, "5 eV": 9.0}, "colour_CIELAB": {"L*": 61, "a*": -2, "b*": 0, "C*": 2}, "sunlight_absorbed_by_an_opaque_piece_percent": 69, "daylight_through_a_10_nm_film_percent": 54, "width_of_hyperbolic_range_eV": 0.0, "absorption_of_a_small_sphere_in_water_um2_per_um3": {"400 to 700 nm": 7.1, "700 to 1350 nm": 7.5}, "mean_interband_ε2_from_800_to_2500_nm": 3.1}, "ground_state": {"method": "r²SCAN", "program": "dft", "energy_above_hull_meV_per_atom": 72, "magnetic_order": "none"}, "notes_on_the_results": {"notes": ["The free electrons' plasma energy is 2.72 eV (2.2 along a, 3.1 along b and 2.8 along c). The plasmon is given for light polarised along b, where the crystal conducts best. That polarisation's ε₁ first rises through zero at 1.10 eV, but with an ε₂ of 2.7 that is too damped to count as a plasmon. With such a loss a zero counts only if its width is under a fifth of its energy, and this one's width is 0.27 eV, which depends on the assumed damping. The lowest zero that is sharp, or has little loss, is the plasmon at 17.58 eV. By axis, the lowest plasmons are: none under 8 eV (a zero at 0.88 eV is too damped) along a, none under 8 eV (a zero at 1.10 eV is too damped) along b and 1.10 eV along c.", "Up to 8 eV, the mean ε₂ of the transitions between bands has local peaks of 11 at 3.6 eV and 8.4 at 7.5 eV. For light polarised along b, the ε₂ of the transitions between bands is already over 1 at 0.3 eV, the lowest energy that is looked at, so no onset is given. A clear window, in which it stays under 1 just above the plasmon, is looked for only where the plasmon lies under 5 eV.", "At 633 nm, depending on the polarisation, it reflects 31% along a, 23% along b and 27% along c, a contrast of 9 points by the unrounded values.", "Between 0.5 and 5 eV, a small sphere of it in water absorbs with its most prominent peak at 0.99 eV, where its cross-section for each volume is 20 μm² per μm³ and ε is −2.7 + 3.0i for the polarisation that absorbs most. By 5 eV that cross-section has risen further, to 38. The sphere's plasmon needs ε₁ near −3.5 and a small ε₂.", "From 7.44 eV to 7.69 eV, ε₁ is negative for one polarisation and positive for another, and that is the widest of several such stretches. But to count as hyperbolic it has to be larger in size than ε₂ in both, and no such range is 0.05 eV wide. Within that stretch it comes nearest at 7.54 eV, where ε is −0.91 + 9.1i along a, 0.78 + 7.9i along b and 0.35 + 8.1i along c."]}, "run_times": {"this_property": ["r²SCAN single point with independent-particle optics (11 atoms, 320 k-points, 80-point k-mesh for the optics, 142 bands, k·p interpolation between the k-points): 2.8 min on 4 vCPUs (Intel Xeon)."]}}